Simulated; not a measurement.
{"material": "amorphous Si₇₂H₂₂N₆ at 1.981 g/cm³", "family": "covalent amorphous films", "design": {"base": "Si", "second": "H", "second_percent": 22, "third": "N", "third_percent": 6, "fourth": null, "fourth_percent": 0, "packing": 87}, "nominal_atomic_percent": {"H": 22.0, "N": 6.0, "Si": 72.0}, "method": "Learned potentials (NEPs) cooled 6 melts of about 118 atoms (starting temperature 2100 to 2500 K) at 4.7 to 79 K/ps, at the design's density. Of several coolings of each, the amorphous one of lowest energy was annealed by the learned potential PET-MAD. The amorphous ones were 6 from NEP89. r²SCAN+rVV10 then relaxed each glass's atoms at 0 K. Springs hindered gas molecules from forming while it was hot, and where there is Si they also hinder any O from bonding to C or H. The density is an input. So fast a quench leaves far more dangling bonds than a real film has, and the composition may really crystallise or unmix. VASP then calculated the cells in r²SCAN+rVV10 at one k-point, without spin. A learned potential proposes how the ions follow a strain or a field, and directions in which it slides are pinned. That can leave one cell's modulus a fifth too high. The moduli are Voigt's averages, an upper bound. Neighbours are counted within 0.4 Å of the sum of their covalent radii but not across four-membered rings, and their means are over the atoms other than hydrogen. The mean bond length averages each kind of bond's median, and leaves out bonds to hydrogen. The formation energy is from the elements' crystals and molecules, with no correction. The electrons' responses are plain r²SCAN's. The spectrum is of independent electrons on a finer mesh, with the empty bands raised by HSE06's shift. The index is at 633 nm, from ε∞ in a finite field, with that spectrum's dispersion.", "check_against_measurements": {"summary": "Against measurements on deposited films, at their measured densities, this method's mean error, and its root-mean-square error in a change, were: Young's modulus 15% high and 31% (9 cases, and 4 with no value); index 31% high and 76% (10 cases, and 7 with no value); dielectric constant κ 4% low and 23% (13 cases, and 1 with no value). Over amorphous materials of all sorts, they were 1% high and 2% for 50 bond lengths, and 1% high and 13% for 53 coordination numbers. The index did no better than predicting no change. No formation energy or thermal conductivity was compared.", "properties": {"Young's modulus": {"bar": "missed, with an error in a change of 31%, against a bar of 22% and 143% for predicting no change", "least_change_taken_as_resolved": "37%"}, "dielectric constant κ": {"bar": "missed, with an error in a change of 23%, against a bar of 15% and 40% for predicting no change", "least_change_taken_as_resolved": "27%"}, "mean bond length": {"bar": "missed, with an error in a change of 2.7% among films, against a bar of 2% and 22% for predicting no change", "least_change_taken_as_resolved": "4%"}, "mean coordination number": {"bar": "missed, with an error in a change of 13% (15% among films), against a bar of 10% and 69% for predicting no change", "least_change_taken_as_resolved": "17%"}}, "failed": {"refractive index": "an error in a change of 76%, against a bar of 3.5% and 18% for predicting no change"}}, "density_g_per_cm3": {"mean": 1.981, "standard_error": 0.0, "cells": 6}, "youngs_modulus_gpa": {"mean": 70.166, "standard_error": 1.809, "cells": 6}, "mean_coordination": {"mean": 3.9, "standard_error": 0.012, "cells": 6}, "mean_bond_length_angstrom": {"mean": 2.288, "standard_error": 0.003, "cells": 6}, "formation_energy_ev_per_atom": {"mean": 0.12, "standard_error": 0.009, "cells": 6}, "pressure_gpa": {"mean": -0.012, "standard_error": 0.201, "cells": 6}, "neighbours": {"H": {"N": {"number": 0.071, "median_distance_angstrom": 1.017}, "Si": {"number": 0.936, "median_distance_angstrom": 1.493}}, "N": {"H": {"number": 0.262, "median_distance_angstrom": 1.017}, "Si": {"number": 2.714, "median_distance_angstrom": 1.754}}, "Si": {"H": {"number": 0.287, "median_distance_angstrom": 1.493}, "N": {"number": 0.224, "median_distance_angstrom": 1.754}, "Si": {"number": 3.466, "median_distance_angstrom": 2.357}}}, "notes_on_the_results": {"remarks": ["Cell 1 gave no response to a field. Its gap in r²SCAN is under 0.25 eV, which is too narrow for a finite field.", "Cell 2 gave no response to a field. Its gap in r²SCAN is under 0.25 eV, which is too narrow for a finite field.", "Cell 4 gave no response to a field. Its ε∞ was very uneven or far too large, as a level in the gap can make it, and is left out.", "HSE06's highest filled and lowest empty levels at Γ, which may be a defect's, lie 0.28, 0.09, 0.99, 0.28 eV apart in the cells. It puts the six levels on each side of the gap 0.37 eV further apart, on average, than r²SCAN does."]}, "run_times": ["melt and quenches on learned NEPs in LAMMPS, and an anneal on PET-MAD-S 1.6, 6 runs (115 to 121 atoms): 4,624 to 5,620 s each on 4 vCPUs (AMD EPYC, Intel Xeon).", "r²SCAN+rVV10 relaxation in VASP, 6 runs (115 to 121 atoms): 494 to 1,810 s each on 16 vCPUs (AMD EPYC, Intel Xeon).", "r²SCAN response to a field in VASP, with no result, 2 runs: 69 to 113 s each on 16 vCPUs (Intel Xeon).", "r²SCAN+rVV10 elastic constants in VASP, 6 runs (115 to 121 atoms): 899 to 2,186 s each on 16 vCPUs (AMD EPYC, Intel Xeon).", "HSE06 levels in VASP, 4 runs (115 to 121 atoms): 80 to 1,354 s each on 16 vCPUs (AMD EPYC).", "r²SCAN optical spectrum in VASP, 4 runs (115 to 121 atoms): 634 to 1,007 s each on 16 vCPUs (AMD EPYC).", "r²SCAN response to a field in VASP, 2 runs (115 to 121 atoms): 2,473 to 3,291 s each on 16 vCPUs (AMD EPYC).", "r²SCAN+rVV10 force constants in VASP, 2 runs (115 to 121 atoms): 922 to 1,337 s each on 16 vCPUs (AMD EPYC)."]}